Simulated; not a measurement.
{"series": "Pairs of Sr on a site of La with a defect on a site of O in rhombohedral LaAlO3, at the charge +1", "what_changes": "the partner", "about": "These values are gathered from the members' own records, and the series may have further members that aren't given here. A pair of members is compared in the methods that have both. The methods disagree on it if two put it in opposite orders, each by more than any stated margin, and it's otherwise too close to tell if one is within that margin. Signs are counted likewise. A percentage is null where the mean size is within the margin. Agreement between methods doesn't show that they're right.", "quantities": [{"quantity": "the relaxation volume with the Fermi level tied to the conduction band's edge, in Å³", "methods_and_checks": ["Plane-wave PAW DFT, from supercells' stresses, with each method on its own lattice. Against measurements, and as a share of their mean size, HSE06 missed the volumes of 12 dopants in Si, Ge, GaAs and diamond by 20% on average, the pressure shifts of 16 levels in Si, Ge, GaAs and InP by 19%, and the traceless dipoles of 6 defects in Si and diamond by 26%, with every clear sign right. Most of those levels' shifts are largely the band's own. No other host was checked, and so no oxide or nitride."], "members": [{"member": "F on a site of O", "note": "This volume probably depends on the supercell.", "HSE06": -0.1, "DD-r²SCAN": -0.1, "HSEsol": -0.9}, {"member": "a vacancy of O", "HSE06": -1.4, "DD-r²SCAN": -1.5, "r²SCAN": -1.1}], "agreement": {"margin": 0.7, "all methods": {"on_each_member's_sign": {"agree": 1, "disagree": 0, "too_close_to_tell": 1}, "on_each_pair's_order": {"agree": 1, "disagree": 0}}, "DD-r²SCAN against HSE06": {"on_each_member's_sign": {"agree": 1, "disagree": 0, "too_close_to_tell": 1}, "on_each_pair's_order": {"agree": 1, "disagree": 0}, "mean_difference": -0.05, "mean_absolute_difference_as_percent_of_the_mean_size": 6.7, "mean_absolute_difference_in_changes_between_members_as_percent_of_their_mean_size": 7.7}}}]}